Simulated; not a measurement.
{"formula": "TbNiGe", "space_group": "Pnma", "property": "Bader charges", "method": {"name": "r²SCAN, with Bader's analysis of the density", "program": "our DFT code", "known_error": "In our tests on ten compounds of lanthanides with 4f in the core, our DFT code's charge on the lanthanide was 0.03 to 0.08 e higher than VASP's, and no other element's differed by more."}, "notes": ["A Bader charge is not an oxidation state: in a salt it's usually smaller, and in an alloy it also counts how the atoms share the space.", "Our own script averages the atoms' charges, and gives any maximum of the density on a bond between two like atoms of a non-metal or metalloid to those atoms.", "Electrons between the atoms, as in an electride, count as an atom's unless the density has a maximum there.", "The remaining notes are on the crystal's structure and ground state.", "Tb is calculated as trivalent, with its 4f electrons held in the core, so their moment and levels are left out. Its PAW file is pslibrary's, regenerated with an added f projector that was set by agreement with VASP."], "caution": "The crystal's structure or ground state is in some doubt; see the notes after the results.", "values": {"mean_charges_e": {"Tb": 1.53, "Ni": -0.63, "Ge": -0.9}, "mean_basin_volumes_Å3": {"Tb": 16.5, "Ni": 16.1, "Ge": 20.5}}, "structure": {"cell": {"a": 6.956, "b": 4.219, "c": 7.232}, "sites": [["Tb", "4c", 0.0089, 0.25, 0.207], ["Ni", "4c", 0.3088, 0.25, 0.9188], ["Ge", "4c", 0.197, 0.25, 0.589]], "relaxed_in": "r²SCAN", "starting_structure": "a calculated one from the Materials Project"}, "ground_state": {"method": "r²SCAN", "program": "our DFT code", "energy_above_hull_meV_per_atom": 0, "magnetic_order_without_4f_moments": "none"}, "notes_on_the_results": {"notes": ["The remaining notes are on the crystal's structure and ground state.", "Learned potentials relaxed some other structures of this formula and put them higher, and DFT didn't calculate them, so one may still be lower."]}, "run_times": {"this_property": ["Our DFT code, r²SCAN single point with Bader charges (12 atoms, 400 k-points): 66 s on 4 vCPUs (AMD EPYC)."]}}